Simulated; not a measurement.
{"formula": "CuGaO2", "space_group": "R-3m", "property": "relaxed structure and ground state", "method": {"name": "rev-vdW-DF2", "program": "VASP 6.6.1", "in_general": "The crystal is relaxed with density functional theory in VASP, a plane-wave PAW code, using rev-vdW-DF2, a nonlocal van der Waals functional, with spin. DFT starts from a learned potential's guess (PET-MAD or PET-OMat) where that lies near the starting structure, and from the starting structure too where the guess goes far. A few collinear magnetic orders are tried wherever a moment survives, and the relaxation keeps the starting symmetry unless such an order lowers it. All this is at 0 K, for perfectly ordered crystals, without zero-point energy, spin–orbit coupling or a Hubbard U. VASP gives the energies, forces and stresses, and our own optimiser moves the atoms and the cell, with the stress corrected for the finite cutoff."}, "values": {"volume_Å3_per_atom": 11.2, "density_g_per_cm3": 6.13, "formation_energy_eV_per_atom": -1.432, "band_gap_eV": 0.89, "least_direct_gap_eV": 1.6, "magnetic_order": "none"}, "structure": {"cell": {"a": 2.998, "c": 17.266}, "sites": [["Cu", "3a", 0, 0, 0], ["Ga", "3b", 0, 0, 0.5], ["O", "6c", 0, 0, 0.1078]], "relaxed_in": "rev-vdW-DF2", "starting_structure": "a calculated one from the Materials Project", "before_relaxation": {"space_group": "R-3m", "cell": {"a": 2.971, "c": 17.187}, "sites": [["Cu", "3a", 0, 0, 0], ["Ga", "3b", 0, 0, 0.5], ["O", "6c", 0, 0, 0.1078]]}}, "notes_on_the_results": {"notes": ["Relaxed CuGaO₂: space group R-3m, 4 atoms in the primitive cell, 11.20 Å³ per atom, 6.13 g/cm³", "Neighbours: Cu has 2 O at 1.86 Å (180° apart). Ga has 6 O at 2.01 Å [GaO₆ octahedron, angles 83 to 97°]. O has 1 Cu at 1.86 Å and 3 Ga at 2.01 Å. The shortest Cu–Cu distance is 3.00 Å, Ga–Ga 3.00 Å and Cu–Ga 3.36 Å.", "Formation energy: −1.432 eV per atom, from fcc Cu (space group Fm-3m), α-Ga (space group Cmce) and O₂ molecules.", "Magnetism: no moments. No lower state came from starting with parallel or opposed spins.", "Band gap (rev-vdW-DF2): 0.89 eV, indirect, from a point near k = (0.11, 0.44, 1) to Γ. The least direct gap is 1.60 eV, at Γ. Here k is in the reciprocal axes of the conventional cell."]}, "run_times": {"this_calculation": ["The learned potential PET-MAD, first guess at the structure, which DFT may not use (4 atoms): 10 s on 4 vCPUs (AMD EPYC).", "VASP, rev-vdW-DF2 single point, 4 runs: from 13 s (4 atoms, 108 k-points, spin-polarised, light settings) to 66 s (8 atoms, 128 k-points, spin-polarised, light settings) on 16 vCPUs, summing to 1.9 min.", "The learned potential PET-OMat, finite-difference Hessian to precondition DFT's relaxation (4 atoms): 11 s on 4 vCPUs (AMD EPYC).", "VASP, rev-vdW-DF2 relaxation (4 atoms, 256 k-points, 3 steps): 49 s on 16 vCPUs (Intel Xeon).", "VASP, rev-vdW-DF2 single point with band energies (4 atoms, 400 k-points, bands at 341 k-points): 48 s on 16 vCPUs (AMD EPYC).", "Together these used 58 vCPU-minutes."]}}